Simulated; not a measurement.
{"material": "an amorphous solid of 54.8% PbO, 18.3% Bi₂O₃, 9.1% Al₂O₃, 17.8% SiO₂ by moles", "nominal_atomic_percent": {"Al": 6.09, "Bi": 12.17, "O": 57.53, "Pb": 18.27, "Si": 5.93}, "how_its_cells_were_made": "The learned potential PET-MAD-S 1.6 cooled 6 melts of about 99 atoms (starting temperature 3800 to 4300 K) at 83 to 94 K/ps, with its pressure corrected to DFT's, to 45% of their starting temperature, and then to 300 K in a few ps. VASP, in r²SCAN+rVV10 without spin, then relaxed each glass's atoms and volume at 0 K. Springs kept the hot anions from pairing. So fast a quench leaves more disorder than a real glass has, and the composition may really crystallise or unmix.", "cell": "Number 4 of 6. One cell's values scatter about the glass's.", "atoms_in_the_cell": {"Al": 6, "Bi": 12, "O": 57, "Pb": 18, "Si": 6}, "structure": {"method": "A learned potential's quench, last relaxed in r²SCAN+rVV10 by our DFT code.", "cubic_cell_side_angstrom": 11.979, "positions_angstrom": {"Al": [[4.92, 0.02, 1.63], [9.43, 1.49, 1.7], [2.24, 9.08, 3.39], [2.14, 10.71, 0.71], [1.1, 6.88, 6.71], [11.1, 10.7, 1.0]], "Bi": [[9.89, 6.17, 8.22], [4.69, 8.44, 1.35], [1.75, 5.22, 3.66], [4.19, 7.08, 5.27], [4.98, 10.86, 4.54], [7.19, 10.55, 7.17], [10.78, 8.05, 3.29], [3.75, 3.46, 9.24], [8.96, 3.75, 10.91], [2.38, 1.88, 2.43], [0.43, 9.69, 9.92], [7.6, 5.85, 2.44]], "O": [[11.71, 4.9, 2.9], [0.84, 3.12, 1.26], [11.72, 7.97, 7.03], [11.37, 10.56, 6.55], [3.34, 0.0, 0.83], [5.06, 11.28, 7.18], [8.21, 4.98, 8.56], [6.15, 6.15, 0.57], [2.8, 0.54, 7.94], [2.05, 10.46, 10.95], [5.34, 10.48, 2.41], [3.94, 2.25, 10.94], [8.13, 7.92, 2.69], [9.1, 5.82, 4.2], [0.56, 9.07, 3.81], [8.46, 0.69, 2.88], [9.38, 9.09, 7.64], [5.14, 1.63, 8.46], [10.23, 0.25, 0.68], [11.11, 4.85, 9.31], [2.06, 3.21, 4.23], [5.34, 8.8, 5.21], [5.81, 6.89, 9.97], [10.49, 2.66, 2.5], [4.09, 1.57, 5.97], [1.6, 4.28, 10.25], [11.39, 11.5, 9.6], [10.02, 8.77, 5.11], [0.61, 5.8, 5.34], [2.66, 9.32, 1.66], [8.46, 2.37, 0.55], [0.54, 6.71, 10.59], [5.23, 9.62, 11.69], [4.43, 4.78, 10.94], [7.17, 2.62, 10.19], [7.64, 10.56, 4.13], [2.55, 7.79, 6.38], [9.43, 0.24, 5.36], [1.27, 5.88, 8.13], [8.29, 11.82, 8.41], [3.52, 3.42, 1.65], [9.55, 7.23, 9.98], [5.48, 4.29, 8.17], [6.19, 6.26, 3.87], [3.86, 7.17, 11.7], [10.22, 9.84, 2.28], [4.59, 1.1, 3.01], [2.9, 10.34, 4.41], [6.71, 9.36, 8.82], [11.26, 9.47, 11.68], [6.88, 0.92, 5.08], [0.68, 11.31, 1.4], [5.9, 0.68, 0.36], [9.93, 2.07, 10.12], [1.1, 0.48, 5.52], [3.09, 7.52, 3.55], [10.69, 4.48, 0.46]], "Pb": [[10.76, 6.98, 11.85], [7.88, 10.1, 1.92], [11.81, 1.28, 11.01], [2.31, 4.98, 0.29], [4.6, 8.89, 9.71], [1.9, 10.61, 6.6], [5.49, 2.52, 4.47], [4.31, 0.11, 10.59], [10.49, 4.36, 4.82], [11.43, 11.55, 4.3], [6.43, 6.19, 7.98], [7.94, 0.64, 10.98], [10.32, 0.55, 7.72], [7.13, 2.72, 7.99], [5.53, 3.03, 0.44], [1.81, 2.29, 6.39], [7.63, 7.82, 4.98], [8.72, 9.41, 9.87]], "Si": [[4.32, 0.74, 7.38], [8.14, 0.14, 4.39], [11.4, 3.76, 1.71], [5.14, 6.22, 11.29], [10.64, 9.1, 6.6], [0.67, 5.43, 9.56]]}}, "density": {"method": "The volume that VASP's r²SCAN+rVV10 gave after the learned potential's quench.", "known_error": "It was 4% from the measured density (root mean square) in 45 oxide glasses and dense films.", "g_per_cm3": 7.23}, "thermal_conductivity": {"method": "Calculated by the harmonic theory of Allen and Feldman, in r²SCAN+rVV10 without spin, by our plane-wave PAW DFT code. That relaxed the cell's atoms again at its volume, to 0.003 eV/Å, and found its force constants by perturbation theory, at 500 eV and Γ. They were interpolated to 4×4×4 wavevectors, with the long-ranged forces of the Born charges. A mode's diffusivity sums its couplings to the others by the heat flux, and we gave that sum's delta function a Gaussian's standard deviation of 0.84 meV, which is four spacings of the lower half of the modes. The modes have Bose–Einstein statistics, and the structure is frozen at every temperature. Anharmonicity, the long free paths of sound waves, any electrons' heat and a film's interfaces are left out.", "known_error": "It usually reads low, and it failed its check on films. For about 55 bulk oxide glasses at room temperature, it gave a median 0.8 of the measured value, and 0.65 to 1.1 for eight in ten. About a quarter of those were measured as diffusivities, which we multiplied by our own heat capacities. For 19 oxide and nitride films the median was 0.8 too, but that range was 0.5 to 1.6, and it predicted the changes between one laboratory's films no better than assuming none. In–Zn and In–Ga–Zn oxides read 0.45 to 0.75, and no oxide of Hf or Zr could be checked. Other temperatures are nearly unchecked, and the cold values can be much lower still, as Si₃N₄'s was at 100 K.", "at_300_k_w_per_m_k": 0.373, "along_x_y_and_z_at_300_k_w_per_m_k": [0.431, 0.351, 0.336], "by_temperature_w_per_m_k": {"100 K": 0.225, "150 K": 0.284, "200 K": 0.325, "250 K": 0.353, "300 K": 0.373, "400 K": 0.397, "500 K": 0.41, "600 K": 0.418}}, "dielectric_response": {"method": "Perturbation theory in r²SCAN+rVV10 by our DFT code, on a shifted 2×2×2 mesh, with the ions' part from the harmonic modes at Γ. One soft mode can dominate that part in a cell.", "known_error": "These weren't themselves checked against measurements. In 356 oxide cells both constants were a median 2% above those of a method in VASP, whose static constant erred by about 25% against measured oxides. That one was 1.6 to 1.8 times too high for five of nine films with much La or Zr, and only 0.4 to 0.6 of the four highest measured constants, those of Nb₂O₅, SrTa₂O₆, LaLuO₃ and a bismuth borate.", "electronic_dielectric_constant": 4.4, "static_dielectric_constant": 17.1, "mean_born_charges_e": {"Al": 2.86, "Bi": 3.62, "O": -2.31, "Pb": 2.85, "Si": 3.34}}, "run_times": ["r²SCAN+rVV10 relaxation, perturbation theory with a field and Allen–Feldman sums in our DFT code (99 atoms): 823 s on 16 vCPUs (AMD EPYC)."]}